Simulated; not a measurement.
{"formula": "Cu2AlBSe4", "space_group": "I-4", "property": "Raman spectrum", "method": {"name": "harmonic modes at Γ, from force constants, Born charges and Raman tensors by perturbation theory in r²SCAN, with Placzek's formula for a powder's areas at 532 nm and 300 K, off resonance", "program": "The DFT code, with our own scripts for the modes, their symmetries and their areas", "known_error": "In our tests on 40 insulators, half of 110 measured Raman lines were met within 1.4%, and nine in ten within 7%; the line of largest area was the one that is measured strongest in 8 of 10 crystals (whose spectra we took from memory), and no efficiency was set against a measured one."}, "notes": ["Strongest means of largest area. Widths aren't calculated, and a narrow line may stand taller.", "Only a few kinds of bond are examined in naming a mode's motion, so it may also stretch others.", "The remaining notes are on the crystal's structure and ground state.", "r²SCAN puts Cu's and Ag's filled d levels too high, so such a compound's gap is typically 0.6 to 1.1 eV too narrow, and can close."], "caution": "Some of these results are doubtful; see the notes after them.", "values": {"lines_allowed_by_symmetry": 15, "strongest_line_cm-1": 200, "strongest_line_percent_of_area": 41, "strongest_line_efficiency_1e-9_per_cm_per_sr": 1300, "total_efficiency_1e-9_per_cm_per_sr": 3300, "lines": [{"frequency_cm-1": 69, "symmetry": "E", "area_percent_of_strongest": 18, "kinetic_energy_and_motion": "Cu 58%, Se 40%"}, {"frequency_cm-1": 101, "symmetry": "B", "area_percent_of_strongest": 13, "kinetic_energy_and_motion": "Cu 82%, Se 16%"}, {"frequency_cm-1": 113, "symmetry": "B", "area_percent_of_strongest": 7, "kinetic_energy_and_motion": "Cu 48%, Se 39%"}, {"frequency_cm-1": 134, "symmetry": "E", "area_percent_of_strongest": "<1", "kinetic_energy_and_motion": "Cu 48%, Se 42%"}, {"frequency_cm-1": 175, "symmetry": "E", "area_percent_of_strongest": 37, "kinetic_energy_and_motion": "Se 57%, Cu 39%; stretches Cu–Se"}, {"frequency_cm-1": 194, "symmetry": "A", "area_percent_of_strongest": 1, "kinetic_energy_and_motion": "Se 100%; bends BSe₄ groups"}, {"frequency_cm-1": 200, "symmetry": "A", "area_percent_of_strongest": 100, "kinetic_energy_and_motion": "Se 100%; turns BSe₄ groups"}, {"frequency_cm-1": 203, "symmetry": "B", "area_percent_of_strongest": 9, "kinetic_energy_and_motion": "Se 85%; bends BSe₄ groups"}, {"frequency_cm-1": 208, "symmetry": "E", "area_percent_of_strongest": 20, "kinetic_energy_and_motion": "Se 69%, Cu 29%; stretches Cu–Se"}, {"frequency_cm-1": 219, "symmetry": "B", "area_percent_of_strongest": 9, "kinetic_energy_and_motion": "Se 65%, Cu 30%; bends BSe₄ groups"}, {"frequency_cm-1": 235, "symmetry": "A", "area_percent_of_strongest": "<1", "kinetic_energy_and_motion": "Se 100%; stretches B–Se symmetrically"}, {"frequency_cm-1": 353, "symmetry": "E", "area_percent_of_strongest": 4, "kinetic_energy_and_motion": "Al 77%, Se 22%; stretches Al–Se"}, {"frequency_cm-1": 359, "symmetry": "B", "area_percent_of_strongest": 2, "kinetic_energy_and_motion": "Al 74%, Se 25%; stretches Al–Se"}, {"frequency_cm-1": 534, "symmetry": "E", "area_percent_of_strongest": 14, "kinetic_energy_and_motion": "B 94%; stretches B–Se antisymmetrically"}, {"frequency_cm-1": 539, "symmetry": "B", "area_percent_of_strongest": 11, "kinetic_energy_and_motion": "B 93%; stretches B–Se antisymmetrically"}], "optical_modes_by_where_symmetry_allows_them": {"Raman": "3A", "Raman and infrared": "6B + 6E"}, "mean_electronic_permittivity": 7.82}, "structure": {"cell": {"a": 5.424, "c": 10.442}, "sites": [["Cu", "2a", 0, 0, 0], ["Cu", "2c", 0, 0.5, 0.25], ["Al", "2b", 0, 0, 0.5], ["B", "2d", 0, 0.5, 0.75], ["Se", "8g", 0.222, 0.2754, 0.8645]], "relaxed_in": "r²SCAN", "starting_structure": "a calculated one from the Open Quantum Materials Database"}, "ground_state": {"method": "r²SCAN", "program": "dft", "energy_above_hull_meV_per_atom": 35, "magnetic_order": "none"}, "notes_on_the_results": {"notes": ["In the vibration at 200 cm⁻¹, with the largest move of an atom taken as 0.1 Å, the first-order changes of length include +0.03 Å for B–Se (2.09 Å long), −0.06 Å for Cu–Se (2.38 to 2.44 Å long) and +0.07 Å for Al–Se (2.40 Å long).", "For the three strongest lines, the sites with at least 15% of the kinetic energy are: Se (100%) in the A line at 200 cm⁻¹; Se (57%) and Cu2 (38%) in the E line at 175 cm⁻¹; Se (69%) and Cu1 (27%) in the E line at 208 cm⁻¹. An element's sites are numbered in the structure's order.", "With a least direct gap of only 1.83 eV in r²SCAN, the Raman strengths are rough, and in our test a gap of 1.2 eV gave ZnO the wrong strongest line. They grow fast as a gap narrows, so any error in the gap shows in them, and a laser of 2.33 eV that is near the real gap, or above it, gives other strengths, by resonance.", "Polar modes are given at their transverse frequencies, with only the Raman area that is scattered within about 15 cm⁻¹ of those. Their longitudinal and oblique waves scatter at other frequencies, up to 550 cm⁻¹, and are left out of the lines, the total and the shares.", "A separate calculation of its harmonic spectrum, by frozen waves, found no imaginary mode at its own wavevectors."]}, "run_times": {"this_property": ["r²SCAN DFPT Γ-point phonons, permittivity and Born charges with their ground state (8 atoms, 5×5×5 k-mesh, further k-points of its own for the field's response): 35 s on 16 vCPUs (AMD EPYC).", "r²SCAN DFPT Raman tensors and χ⁽²⁾ with their ground state (8 atoms, 5×5×5 k-mesh, 7×7×7 k-mesh for the density and further k-points of its own for the field's response): 3.4 min on 16 vCPUs (AMD EPYC).", "Together these used 63 vCPU-minutes."]}}